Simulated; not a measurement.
{"step": "Ru(CH3)Cl3* + H* → RuCl3* + CH4*", "face": "RuAl(100)", "about": "Part of a network of reactions for the thermal atomic layer deposition of RuAl on itself. The slab was cut from the crystal at rev-vdW-DF2's lattice (a = 2.993 Å), and is 8.8 Å thick, with its lowest 57% of atoms held and Al outermost. In rev-vdW-DF2 it had the lowest surface energy of 8 endings of 5 low-index faces that aren't polar, each in its smallest cell, at chemical potentials midway between those of the film's equilibria with its two neighbouring solids. In rev-vdW-DF2's tests of this slab with Cl, CO and an adatom, a finer k-mesh than the energies' moved an energy of adsorption by up to 0.02 eV (0.9%), a wider cell (where the site was the same) by 0.02 eV (0.9%), and more held layers by 0.02 eV (1.2%), where the percentages are of those energies' mean size.", "method": "Plane-wave PAW DFT in our DFT code. rev-vdW-DF2 made the structures and vibrations, from starts that learned potentials proposed, and r²SCAN+rVV10, optB88-vdW and RPBE are single points on those structures. optB88-vdW is close kin to rev-vdW-DF2, so their agreement shows little, and RPBE has no dispersion, so it binds large fragments too weakly. A star marks what is adsorbed. Each fragment is alone in its cell on a clean face, where a film that grows is crowded and rough. Energies are electronic, with no zero-point energy unless they say so. The slab is Al48Ru36, with its lowest 48 atoms held, in a cell of 1.07 nm² by 27.5 Å, with a dipole correction. Its k-mesh is 2×2 shifted for structures and 3×3 for energies, which are extrapolated from a Gaussian smearing of 0.2 eV. Each energy had a search for lower electronic states. rev-vdW-DF2's also tested for a magnet, and the other methods have spin only where it found one. Wavenumbers are with the slab held still, so by the reduced mass the stretch of a bond to one of its atoms is too low, by up to about half where that atom is much the lighter. Reactants and products are each at their lowest found, and apart, from runs that aren't among those timed here. Atoms count as bonded within 1.22 times the sum of their covalent radii plus 0.1 Å, and hollows of different stacking aren't told apart.", "search": "The learned potential PET-MAD began 18 scans and 40 guesses with the bonds half made, and refined the lowest, which it also tried at 24 other places. Another learned potential climbed from 32 copies of the lowest tops. DFT tried 2 of the lowest paths, and a lower one may exist. Moves between sites and conformers are taken to be faster than the step. One calculator jumped between all these structures, which is the likely cause of any warning on its trajectory's energy.", "known_errors": ["Against 15 barriers of small molecules on Ru, Rh, Ir and NiAl, derived from measurements (three are those of functionals that match molecular beams, one of them RPBE), the mean absolute error was 0.41 eV (46% of the mean size) in rev-vdW-DF2, 0.50 (55%) in r²SCAN+rVV10, 0.35 (39%) in optB88-vdW and 0.16 (18%) in RPBE. On average rev-vdW-DF2 put the 7 from the gas 0.56 eV (77%) too low, the 5 splittings on the surface 0.29 eV (31%) too low and the 3 recombinations 0.28 eV (22%) too high. In rev-vdW-DF2, 29 differences between them of over 0.2 eV (0.87 on average) were 58% off, and 86% had the right sign. So rev-vdW-DF2 missed our pass mark (0.2 eV and 25%, with differences under 50% off and 85% right in sign). RPBE met it. Trends between faces are barely tested. No measured case had a halogen, a precursor or a large ligand, or was on Mo or a silicide.", "In all 26 whole reactions that were checked against tabulated enthalpies (of metal halides, carbonyls and RuO₄), all four methods put the way from the gaseous precursor to the film too far uphill, by a mean 1.6 to 1.9 eV a molecule (47% to 57% of the mean size). Their spread doesn't show this error, and how it's shared among the steps is unknown.", "A random 162 steps were searched again on PET-MAD alone, about three times as hard and from another seed. In rev-vdW-DF2 its top was over 0.1 eV lower (about 14% of a typical barrier) in 24, and that much higher in 11. Only 10 of the lower ones were converged saddles that lead to the products, and those were at most 0.5 eV lower.", "As a test of the program alone, VASP made r²SCAN+rVV10 single points on the same structures for 1099 steps of smaller fragments without spin. Its barriers differed from our DFT code's by a mean 0.004 eV (0.6% of their mean size), and by at most 0.03."], "outcome": "The top is a saddle that was converged on DFT's forces, with a negative curvature along its mode. DFT relaxations from its two sides gave the structures before and after it. Those could stop at 0.05 eV/Å, so either may be a shelf and no true minimum.", "top_above_the_reactants_eV": {"rev-vdW-DF2": 0.71, "r²SCAN+rVV10": 0.68, "optB88-vdW": 0.79, "RPBE": 0.69, "range": "0.11 eV, 15% of their mean size (0.11 eV without RPBE)"}, "reaction_energy_eV": {"rev-vdW-DF2": 0.21, "r²SCAN+rVV10": 0.25, "optB88-vdW": 0.23, "RPBE": -0.17, "range": "0.42 eV, 195% of their mean size (0.04 eV without RPBE)", "signs": "differ, but only by RPBE's"}, "rates": {"about": "By transition-state theory, at kT/h over the highest in free energy of the top and the two sides, with no tunnelling, diffusion or count of equivalent paths. Where two fragments meet, a constant is per site, and is to be multiplied by both coverages. The adsorbate's atoms vibrate harmonically on a rigid slab, with imaginary modes and those under 50 cm⁻¹ raised to that, which understates the entropy of what is loosely bound.", "°C": [200, 300, 400], "forward": {"rev-vdW-DF2_zero_point_change_to_the_top_eV": 0.03, "rev-vdW-DF2_prefactor_over_the_top_at_300_°C_per_s": "3.0e+13", "log10_rate_constant_per_s": {"rev-vdW-DF2": [5.5, 6.9, 7.9], "r²SCAN+rVV10": [5.8, 7.2, 8.2], "optB88-vdW": [4.7, 6.3, 7.3], "RPBE": [5.7, 7.1, 8.1], "range": [1.1, 0.9, 0.9], "range_without_RPBE": [1.1, 0.9, 0.9]}}, "backward": {"rev-vdW-DF2_zero_point_change_to_the_top_eV": -0.06, "rev-vdW-DF2_prefactor_over_the_top_at_300_°C_per_s": "4.9e+09", "log10_rate_constant_per_s": {"rev-vdW-DF2": [5.0, 5.8, 6.3], "r²SCAN+rVV10": [5.8, 6.4, 6.8], "optB88-vdW": [4.3, 5.2, 5.8], "RPBE": [1.1, 2.6, 3.6], "range": [4.7, 3.8, 3.2], "range_without_RPBE": [1.5, 1.2, 1.0]}}}, "in_rev-vdW-DF2": {"apart": {"Ru(CH3)Cl3*": "Ru to 4 Al; C to 1 Al; Cl to 1 Al (×3)", "H*": "H to 1 Al", "RuCl3*": "Ru to 4 Al and 1 Ru; Cl to 1 Al (×3)", "CH4*": "no bond to the slab"}, "along_the_path": {"before": {"eV_against_the_top_on_the_structures_mesh": -0.64, "parting_Ru1–C2_Å": 2.17, "forming_C2–H9_Å": 2.34, "bonded": "Ru to 4 Al; C to 1 Al; H to 1 Al; Cl to 1 Al (×3)"}, "top": {"eV_against_the_top_on_the_structures_mesh": 0.0, "parting_Ru1–C2_Å": 2.25, "forming_C2–H9_Å": 1.49, "bonded": "Ru to 4 Al; Cl to 1 Al (×3)"}, "after": {"eV_against_the_top_on_the_structures_mesh": -0.52, "parting_Ru1–C2_Å": 3.08, "forming_C2–H9_Å": 1.11, "bonded": "Ru to 4 Al and 1 Ru; Cl to 1 Al (×3)"}}, "at_the_top": {"bonds_to_the_slab_Å": {"Ru1–Al(s)": [2.46, 2.77, 2.79, 3.04], "Cl6–Al(s)": [2.27], "Cl7–Al(s)": [2.27], "Cl8–Al(s)": [2.24]}, "own_bonds_Å": {"Ru1–C2": 2.25, "C2–H3": 1.11, "C2–H4": 1.1, "C2–H5": 1.1, "Ru1–Cl6": 2.43, "Ru1–Cl7": 2.43, "Ru1–Cl8": 2.71, "Ru1–H9": 1.61}, "bader_charge_e": -2.57, "bader_charges_e": {"Ru1": -0.23, "C2": -0.14, "H3": 0.02, "H4": 0.0, "H5": 0.01, "Cl6": -0.72, "Cl7": -0.72, "Cl8": -0.79, "H9": 0.01}, "work_function_eV": {"clean": 3.36, "with_it": 4.44}, "largest_move_of_a_slab_atom_Å": 0.21, "wavenumbers_cm-1": "735i 37 50 69 84 113 128 131 142 179 184 218 223 256 264 285 465 625 880 893 1222 1401 1424 2077 2905 2964 3030", "structure_Å": "Ru1 0.00 0.00 1.96; C2 -0.36 1.81 3.24; H3 -0.34 1.81 4.35; H4 0.41 2.52 2.92; H5 -1.37 2.15 2.96; Cl6 -2.32 -0.59 2.40; Cl7 2.37 0.36 2.39; Cl8 0.54 -2.61 2.44; H9 -0.08 0.38 3.52; Al(s) -0.32 1.66 0.18; Al(s) 2.13 0.05 0.15; Al(s) -1.96 -0.76 0.16; Al(s) 0.50 -2.43 0.21"}}, "doubts": ["Some of these results are doubtful; see the notes after them."], "notes_on_the_results": {"doubts": ["RuCl3* is 0.34 eV higher in rev-vdW-DF2 in the lowest pose found with no bond past the usual limit."]}, "run_times": ["a search for a fragment's poses with the learned potential PET-MAD (92 atoms): 493 s on 16 vCPUs (AMD EPYC).", "a search for a step's saddles with the learned potential PET-MAD (93 atoms): 1,968 s on 16 vCPUs (AMD EPYC).", "rev-vdW-DF2 search for a saddle and its ends in our DFT code, with the learned potential PET-MAD choosing the steps, 2 runs (93 atoms): 476 to 631 s each on 16 vCPUs (AMD EPYC).", "rev-vdW-DF2 relaxation of a slab in our DFT code (84 atoms): 28 s on 16 vCPUs (AMD EPYC).", "rev-vdW-DF2 single point on a slab in our DFT code, with a search for lower electronic states, 3 runs (84 to 93 atoms): 16 to 348 s each on 16 vCPUs (AMD EPYC).", "r²SCAN+rVV10 single point on a slab in our DFT code, with a search for lower electronic states, 2 runs (84 to 93 atoms): 105 to 168 s each on 16 vCPUs (AMD EPYC).", "optB88-vdW single point on a slab in our DFT code, with a search for lower electronic states, 2 runs (84 to 93 atoms): 30 to 54 s each on 16 vCPUs (AMD EPYC).", "RPBE single point on a slab in our DFT code, with a search for lower electronic states, 2 runs (84 to 93 atoms): 25 to 61 s each on 16 vCPUs (AMD EPYC).", "searches for saddles and their ends with a learned potential, and not DFT (93 atoms): 21 s on one shared H100.", "rev-vdW-DF2 force constants of an adsorbate by finite differences in our DFT code, 2 runs (93 atoms): 389 to 512 s each on 16 vCPUs (AMD EPYC)."]}